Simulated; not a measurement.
{"formula": "AlN", "space_group": "P6_3mc", "property": "point defect", "of": {"defect": "Hf on Al's site"}, "method": {"name": "DD-RSH-CAM supercell at one k-point, with the atoms relaxed from where r²SCAN left them after a search in PBEsol, and corrected for its size, with r²SCAN's changes of energy in a larger supercell of 156 atoms", "program": "VASP 6.6.1, with our DFT code for the band gap and the permittivities, and pydefect 0.10.1 for the correction", "known_error": "Seventeen donors' levels were 0.19 eV from measured ones on average, but the six deeper than 0.1 eV were 0.4 off and the worst 1.7; those tests had no larger supercell and no relaxation in the hybrid. This method failed a later check on impurities of many sorts, though it would have passed without the cases in Ge. It missed 6 of 24 measured levels, and we allowed at most a fifth. With each missed one put at a band edge, it was off by 19% of the gap on average, and a guess of mid-gap by 28%. That leaves out 82 more, which it hadn't settled or hadn't been run for. Of the 17 in hosts other than Ge it missed 3, and was off by 14%, against that guess's 25%."}, "notes": ["Charges from +1 to −3 were calculated, in a supercell of 64 atoms whose images lie 9.6 Å apart. There, at one mean-value k-point, away from Γ, VASP relaxed 20 defect structures with PBEsol, and then, with r²SCAN, the best at each charge that the defect held. A relaxation stops, often at its first step in the second functional, once it is predicted to gain under 4 meV more in the first or 8 meV in the second, and that gain is counted. One that runs out of steps may have up to 50 meV left. The size correction (after Kumagai and Oba) uses a static permittivity of 7.7 to 9.1 by axis.", "Where Hf has a partly filled d or f shell, its levels are less sure, since its starting structures and spins are r²SCAN's, and a hybrid too can misplace such a shell.", "Each charge's spin was chosen in PBEsol, at a k-point that splits degenerate levels, so a higher one may be the true one. Only the nearest neighbours are listed, so longer bonds may be left out.", "The remaining notes are on the crystal's structure and ground state.", "The gap in r²SCAN is typically 20 to 30% too narrow, by our tests."], "caution": "Some of these results are doubtful; see the notes after them.", "values": {"host_band_gap_eV": 6.47, "stable_charges": [1, 0, -1], "further_charges_may_be_stable": true, "transition_levels": [{"charges": "+1/0", "above_valence_band_eV": 5.62, "below_conduction_band_eV": 0.85}, {"charges": "0/-1", "above_valence_band_eV": 6.27, "below_conduction_band_eV": 0.2}], "capture_of_a_carrier": {"charge_before": 0, "captures": "hole", "zero_phonon_line_eV": 5.62, "relaxation_energy_eV": 1.0, "mean_phonon_energy_meV": 74, "huang_rhys_factor": 13.4, "classical_barrier_to_nonradiative_capture_eV": 5.37, "emission_peak_if_radiative_eV": 4.63, "emission_width_at_300_K_eV": 0.68}}, "structure": {"cell": {"a": 3.107, "c": 4.979}, "sites": [["Al", "2b", "1/3", "2/3", 0], ["N", "2b", "1/3", "2/3", 0.3816]], "relaxed_in": "r²SCAN", "starting_structure": "a measured one from the Crystallography Open Database"}, "ground_state": {"method": "r²SCAN", "program": "our DFT code", "energy_above_hull_meV_per_atom": 0, "magnetic_order": "none"}, "notes_on_the_results": {"notes": ["VASP then relaxed the perfect cell and six of the defect's structures in DD-RSH-CAM, on the same lattice. The perfect cell's atoms hardly moved. The valence-band top is the perfect cell's highest level, moved by r²SCAN's step from its k-point to the true top, and the gap of 6.5 eV is DD-RSH-CAM's by our DFT code. DD-RSH-CAM's share of exact exchange falls from 100% at short range to 24% at long range, which is the inverse of the crystal's electronic permittivity, and is half way between at 0.3 Å.", "With r²SCAN, VASP also relaxed the states that are stable or nearly so in a larger supercell, of 156 atoms whose images lie 12.3 Å apart, and corrected them likewise. That changed their energies by −0.03 eV at +1 and −0.02 eV at 0. DD-RSH-CAM wasn't run in that cell, and its energies at those charges are given the same changes.", "As the Fermi level rises through the gap, the defect's charge goes from +1 to 0, then −1. (+1/0) lies 5.62 eV above the valence-band top and 0.85 eV below the conduction-band bottom. (0/−1) lies 6.27 eV above the valence-band top and 0.20 eV below the conduction-band bottom.", "Counting from the valence-band top, the study from r²SCAN's energies, in HSE06's gap of 5.6 eV, has (+1/0) at 4.53 eV. That puts (+1/0) 1.07 eV below HSE06's conduction-band bottom. That study's energy at a charge of 0 isn't plain r²SCAN's, whose self-interaction tends to spread a carrier. The trapped electron's energy is taken from its orbital, as calculated in the same structure without that carrier. Not all of that study's levels are settled.", "At a charge of +1, it has 4 N at 2.00 to 2.03 Å, where Al had 4 N at 1.89 Å. At a charge of 0, with one unpaired electron and 65% of the atoms' spin on one Hf, it has 4 N at 2.00 to 2.11 Å, where Al had 4 N at 1.89 Å. At a charge of −1, with two unpaired electrons and 85% of the atoms' spin on one Hf, it has 4 N at 2.09 to 2.29 Å, where Al had 4 N at 1.89 Å, and lies 0.4 Å off the site.", "The defect's own relaxation in DD-RSH-CAM gained 0.00 eV at +1, 0.01 eV at 0, 0.01 eV at −1, 0.01 eV at −2 and 0.02 eV at −3. With self-interaction taken out, the study in r²SCAN traps an electron 1.07 eV from the conduction-band bottom, at a charge of 0. Methods can differ by half an eV or more on such a carrier, even on one structure.", "At a charge of 0 the defect can capture a hole from the valence-band top, which frees 5.62 eV. The atoms then move, by 2.0 amu^½ Å in mass-weighted distance, and give 1.00 eV to phonons, so the emission peaks at 4.63 eV. Of that relaxation, 0.27 eV is the correction for the cell's size, mostly for the ions' polarisation beyond it. The motion and its forces are only those within the cell. By the forces that set off that motion, the phonons' mean energy is 74 meV, and so the Huang–Rhys factor is 13. That makes the band 0.64 eV wide at half its height in the cold, and 0.68 eV at 300 K. The two states' parabolas cross 5.4 eV up, which is the classical barrier to capture without light. Any error in DD-RSH-CAM's gap passes into these energies. Stiff modes rule the phonons' mean energy, so the Huang–Rhys factor is a lower bound. This hybrid's light wasn't checked against measurement.", "No starting structure put a second electron into the first one's distortion, so a state with two may lie lower than any here, which would deepen its level or add one.", "The remaining notes are on the crystal's structure and ground state.", "Only estimates put some other structures of this formula higher, so one may still be lower. They rest partly on a stored DFT result in our DFT code's r²SCAN, and partly on structures that a learned potential relaxed, and DFT didn't."]}, "run_times": {"this_property": ["Our DFT code, r²SCAN DFPT permittivity and Born charges with their ground state (4 atoms, 320 k-points, 320-point k-mesh for the density and further k-points of its own for the field's response): 12 s on 4 vCPUs (Intel Xeon).", "Our DFT code, RPA@r²SCAN dielectric matrix at one q-point with its ground state (4 atoms, 18 k-points, 374 empty bands, 150 eV screening cutoff): 3 s on 4 vCPUs (AMD EPYC).", "Our DFT code, DD-RSH-CAM single point (4 atoms, 144 k-points): 3 s on 16 vCPUs (AMD EPYC).", "Our DFT code, r²SCAN single point (4 atoms, 320 k-points): 4 s on 4 vCPUs (AMD EPYC).", "Our DFT code, HSE06 single point (4 atoms, 144 k-points): 3 s on 16 vCPUs (AMD EPYC).", "Our DFT code, r²SCAN single point with band energies (4 atoms, 600 k-points, bands at 4 k-points): 4 s on 4 vCPUs (AMD EPYC).", "Our DFT code, r²SCAN DFPT Γ-point phonons, permittivity and Born charges with their ground state (4 atoms, 320 k-points, 320-point k-mesh for the density and further k-points of its own for the field's response): 8 s on 4 vCPUs (Intel Xeon).", "pydefect, finite-size charge corrections, 38 runs: 2 to 3 s each on 4 vCPUs, summing to 81 s.", "Its runs, timed or not, include those on the perfect crystal, and the semilocal search for the defect's structures."]}}